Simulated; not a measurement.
{"formula": "Yb2MnSe4", "space_group": "Fd-3m", "property": "magnetic ground state among collinear orders", "method": {"name": "r²SCAN+rVV10", "program": "dft", "known_error": "On compounds of Ce, Yb and the actinides in our tests, it told rightly whether a magnet has a net moment or is an antiferromagnet in 29 of 41, and gave moments to 30 of 43 that have no magnetic order. Its competing phases and elements may have used any of our builds. Put on one zero, their energies agreed within 0.13 meV per atom in nine of ten, but about one magnetic run in fifty ended in another state."}, "notes": ["The moments are spins alone, and a site's is that within a sphere whose radius is about 0.4 of its atom's shortest bond.", "The values with spin–orbit coupling rest on a further run, with no atom moved and the spins started along c. All the others leave it out.", "The polarisation is averaged over about 0.1 eV.", "Moments that are too large can reverse the polarisation's sign, as they do in iron.", "r²SCAN binds trivalent Yb too weakly, by about 0.6 eV for each Yb atom beyond its usual error, and divalent YbCl₂ by 0.4, in our tests against measurement. It also puts Yb's filled 4f levels too high, which narrows the gap of a compound of divalent Yb or closes it.", "In our tests, without rVV10, r²SCAN made most magnetic metals' net moments too large, a few by over half. A weak moment can be several times too large, and even a large one may not be real."], "caution": "Some of these results are doubtful; see the notes after them.", "structure": {"origin_choice": 2, "cell": {"a": 11.393}, "sites": [["Yb", "16c", 0, 0, 0], ["Mn", "8b", 0.375, 0.375, 0.375], ["Se", "32e", 0.2475, 0.2475, 0.2475]], "relaxed_in": "r²SCAN+rVV10", "starting_structure": "a calculated one from the Materials Project"}, "values": {"magnetic_order": "ferrimagnetic", "kind_of_order_is_decided_in_this_method": true, "net_moment_μB_per_formula_unit": 3.82, "magnetisation_T": 0.24, "site_moments_μB": {"Yb": [0.67, -0.62], "Mn": 4.22, "Se": [-0.04, -0.07]}, "spin_polarisation_at_fermi_level_percent": 25, "with_spin_orbit": {"sizes_of_spin_moments_μB": {"Yb": 0.55, "Mn": 4.22}, "net_spin_moment_μB_per_formula_unit": 3.93}, "without_it_on_the_same_k_points": {"sizes_of_spin_moments_μB": {"Yb": 0.64, "Mn": 4.22}, "net_spin_moment_μB_per_formula_unit": 3.81}, "list_of_orders": [{"order": "the ground state's order (spins opposed in none of the Mn–Mn pairs at 4.94 Å, half of the Yb–Yb pairs at 4.03 Å and 3/4 of the Mn–Yb pairs at 4.73 Å)", "energy_meV_per_magnetic_atom": -23}, {"order": "spins opposed in none of the Mn–Mn pairs at 4.94 Å, 2/3 of the Yb–Yb pairs at 4.03 Å and half of the Mn–Yb pairs at 4.73 Å", "energy_meV_per_magnetic_atom": -12.7}, {"order": "spins opposed in all of the Mn–Mn pairs at 4.94 Å, 2/3 of the Yb–Yb pairs at 4.03 Å and half of the Mn–Yb pairs at 4.73 Å", "energy_meV_per_magnetic_atom": -0.5}, {"order": "parallel spins", "energy_meV_per_magnetic_atom": 0}, {"order": "Mn opposed to Yb (spins opposed in none of the Mn–Mn pairs at 4.94 Å, none of the Yb–Yb pairs at 4.03 Å and all of the Mn–Yb pairs at 4.73 Å)", "energy_meV_per_magnetic_atom": 23}]}, "ground_state": {"method": "r²SCAN+rVV10", "program": "dft", "energy_above_hull_meV_per_atom": 76}, "notes_on_the_results": {"notes": ["By their coarse meshes of k-points, the list's energies can be several meV off.", "Yb spins are opposed in half of the Yb–Yb pairs at 4.03 Å.", "This is the lowest state found from 16 collinear starts. The list's distances and energies, per Yb or Mn atom, are from rougher runs with fewer k-points, on the structure relaxed from parallel spins. With the two compared states relaxed and with the full k-points, this state lies 22 meV per Yb or Mn atom below parallel spins. The list leaves out further states, from +0.4 up.", "The minority spin has a gap of 0.13 eV, with the Fermi level within 0.05 eV of its upper edge.", "With an open 4f shell on Yb, the crystal may really have a gap: in our tests r²SCAN left none in NaYbS₂, to which HSE06 gave 2.2 eV.", "Spin–orbit coupling takes the ground state's density of states at the Fermi level from 0.58 to 0.74 per eV per atom. So large a change may come from a sharp peak, and is then unreliable."]}}